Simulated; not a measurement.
{"formula": "LaSc2Pd2", "space_group": "I4/mmm", "property": "electric field gradients and quadrupole couplings", "method": {"name": "r²SCAN", "program": "our DFT code", "known_error": "In our tests on 74 crystals, 83 quadrupole couplings of various elements lay typically 10% from the measured ones, and within 25% four times in five, though small ones can be far off."}, "notes": ["The gradients are for atoms at rest. Vzz is the tensor's principal value of largest size. A coupling is the size of eQVzz/h, for the isotope's tabulated quadrupole moment Q (Stone, IAEA, INDC(NDS)-0833, 2021).", "The gradient at Pd is what is left of large parts that cancel. In our repeats of gradients over 0.3 × 10²¹ V/m² that passed our other checks, our DFT code's and VASP's sizes differed by over a quarter at 3 of 36 sites of Pd and 12 of 55 of Pt."], "caution": "Some of these results are doubtful; see the notes after them.", "values": {"sites": {"La": {"Vzz_1e21_V_per_m2": 3.44, "asymmetry": 0.0, "isotope": "139La", "quadrupole_coupling_size_MHz": 17.1, "highest_NQR_line_MHz": 3.67}, "Sc": {"Vzz_1e21_V_per_m2": 1.32, "asymmetry": 0.0, "Vzz_axis": "along c", "isotope": "45Sc", "quadrupole_coupling_size_MHz": 7.02, "highest_NQR_line_MHz": 1.51}, "Pd": {"Vzz_1e21_V_per_m2": -7.91, "asymmetry": 0.0, "isotope": "105Pd", "quadrupole_coupling_size_MHz": 126, "highest_NQR_line_MHz": 37.9}}}, "structure": {"cell": {"a": 4.449, "c": 11.722}, "sites": [["La", "2a", 0, 0, 0], ["Sc", "4d", 0, 0.5, 0.25], ["Pd", "4e", 0, 0, 0.3841]], "relaxed_in": "r²SCAN", "starting_structure": "a calculated one from the Alexandria database"}, "ground_state": {"method": "r²SCAN", "program": "our DFT code", "energy_above_hull_meV_per_atom": 82, "magnetic_order": "none"}, "notes_on_the_results": {"notes": ["At La and Pd, a coarser mesh of k-points may change the gradient by up to a quarter, or by 0.04 × 10²¹ V/m² where it is small."]}, "run_times": {"this_property": ["Our DFT code, r²SCAN single point with electric field gradients (5 atoms, 3,888 k-points): 13 s on 16 vCPUs (Intel Xeon).", "Our DFT code, r²SCAN single point with electric field gradients (5 atoms, 1,600 k-points): 28 s on 4 vCPUs (Intel Xeon).", "Together these used 5.3 vCPU-minutes."]}}